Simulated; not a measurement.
{"formula": "CaZr2Pt2", "space_group": "I4/mmm", "property": "optical response and colour of a metal", "method": {"name": "r²SCAN", "program": "dft", "known_error": "In our tests on 21 metals, its reflectance near 633 nm missed the measured one by 4 percentage points in the median, but by 19 to 28 in copper, TiN and AuAl₂, and in an earlier test by 38 in VN."}, "notes": ["The spectrum is that of independent particles, without local fields or spin–orbit coupling. The free electrons' damping isn't calculated, but taken as 0.1 eV. The transitions between bands are smeared by 0.1 eV, and their lifetimes, which would smooth peaks and dips, are left out.", "A reflectance is a flat surface's at normal incidence, and the colour is that of its mirror reflection in daylight. They and ε are means over polarisations. The film is free-standing and has that mean ε, and the sunlight is AM1.5G. The sphere is far smaller than the wavelength, and a value for a range is a mean over photon energy. The dip is the lowest clear local minimum from 390 to 750 nm, and its place is only rough.", "The lowest plasmon is taken as the first energy at which ε₁ rises through zero with an ε₂ under 2, or under 5 if that zero is sharp. The strongest peak of energy loss can lie far higher. Over 8 eV ε₁ often grazes zero, so the plasmon can be many eV wide, and another zero could have counted. Its energy hasn't been tested against measurement."], "values": {"unscreened_plasma_energy_of_free_electrons_eV": 3.32, "least_unscreened_plasma_energy_over_polarisations_eV": 2.99, "polarisation_of_plasmon_and_onset": "along c", "lowest_plasmon_eV": 10.94, "interband_onset_eV": null, "reflectance_percent": {"450 nm": 44, "550 nm": 44, "633 nm": 40, "650 nm": 42}, "permittivity_at_633_nm": {"ε1": 2.2, "ε2": 11}, "dip_in_reflectance": {"wavelength_nm": 620, "reflectance_percent": 39}, "interband_ε2": {"0.5 eV": 35, "0.75 eV": 37, "1 eV": 35, "1.25 eV": 19, "1.5 eV": 16, "2 eV": 11, "3 eV": 7.4, "5 eV": 11}, "colour_CIELAB": {"L*": 71, "a*": -4, "b*": 0, "C*": 4}, "sunlight_absorbed_by_an_opaque_piece_percent": 50, "daylight_through_a_10_nm_film_percent": 33, "width_of_hyperbolic_range_eV": 0.0, "absorption_of_a_small_sphere_in_water_um2_per_um3": {"400 to 700 nm": 20, "700 to 1350 nm": 7.4}, "mean_interband_ε2_from_800_to_2500_nm": 28}, "structure": {"cell": {"a": 4.652, "c": 10.659}, "sites": [["Ca", "2a", 0, 0, 0], ["Zr", "4d", 0, 0.5, 0.25], ["Pt", "4e", 0, 0, 0.3775]], "relaxed_in": "r²SCAN", "starting_structure": "a calculated one from the Open Quantum Materials Database"}, "ground_state": {"method": "r²SCAN", "program": "dft", "energy_above_hull_meV_per_atom": 60, "magnetic_order": "none"}, "notes_on_the_results": {"notes": ["The free electrons' plasma energy is 3.32 eV (3.0 across c and 3.9 along c). The plasmon is given for light polarised along c, where the crystal conducts best. That polarisation's ε₁ first rises through zero at 1.90 eV, but with an ε₂ of 12 that is too damped to count as a plasmon. The lowest zero that is sharp, or has little loss, is the plasmon at 10.94 eV.", "Up to 8 eV, the mean ε₂ of the transitions between bands has a local peak of 12 at 5.2 eV. For light polarised along c, the ε₂ of the transitions between bands is already over 1 at 0.3 eV, the lowest energy that is looked at, so no onset is given. A clear window, in which it stays under 1 just above the plasmon, is looked for only where the plasmon lies under 5 eV.", "At 633 nm, depending on the polarisation, it reflects 39% across c and 42% along c, a contrast of 3 points.", "Between 0.5 and 5 eV, a small sphere of it in water absorbs with its most prominent peak at 3.38 eV, where its cross-section for each volume is 31 μm² per μm³ and ε is 1.3 + 7.6i for the polarisation that absorbs most. The sphere's plasmon needs ε₁ near −3.5 and a small ε₂.", "From 2.23 eV to 3.19 eV, ε₁ is negative for one polarisation and positive for another, and that is the widest of several such stretches. But to count as hyperbolic it has to be larger in size than ε₂ in both, and no such range is 0.05 eV wide. Within that stretch it comes nearest at 2.60 eV, where ε is 3.8 + 9.1i across c and −8.1 + 13i along c."]}, "run_times": {"this_property": ["r²SCAN single point with independent-particle optics (5 atoms, 512 k-points, 94 bands, k·p interpolation between the k-points): 78 s on 4 vCPUs (Intel Xeon)."]}}